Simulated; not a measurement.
{"formula": "Ba2MnSi2O7", "space_group": "P-42_1m", "property": "orbital make-up of the electronic states", "method": {"name": "r²SCAN+U (U = 1.7 eV on Mn), with Löwdin's projections of the states", "program": "our DFT code", "known_error": "In our tests on eleven compounds of Cr to Ni, VASP's U, which acts on other orbitals than our DFT code's, gave the d states 1 to 9 points more of the valence edge, in one made the lowest empty state another band's, and moved the d states' centre up by up to 0.4 eV and the anion's p down by up to 0.6 in the five where those were compared, while another choice of orbitals often changes a share by 10 to 60% of itself."}, "notes": ["Our DFT code projects the states on free atoms' orbitals, made orthogonal by Löwdin's method, and our own script averages over energy, so counts and shares are approximate.", "A shell's centre is the mean energy of the middle 80% of its filled states, over all its element's atoms, and its marks are the means around their 10% and 90% points. Its count includes its share of the bonds, so a formally empty shell has one too.", "What a shell has below the lowest energy that is counted, as in the 2s bands of N, O and F, is left out, so its count can be short.", "Energies are from the valence-band top, and states are counted down to −12 eV, or −17 for Ba 5p. A shell may have gaps between its marks, so its centre is a mean and needn't be a level. Weight in a distant band can pull a mark far out, and the centre too.", "The U lowers the filled states of the shell that it acts on and raises the empty ones, so these figures depend on its size.", "The shares of the highest filled and the lowest empty state are means over any states that are degenerate with them. Those within 0.3 eV can differ, since a flatter band nearby can outweigh that state.", "The empty d shell of Ba is projected on for the shares, and not for the counts.", "The d shell of Ba is wide enough to take in part of the neighbours' states, so its weight in the filled states can be too high.", "These states are calculated without spin–orbit coupling, which would split Ba 5p.", "The remaining notes are on the crystal's structure and ground state.", "In our tests on oxides of divalent Mn or Ni, the gap in r²SCAN with a U was mostly too narrow, by up to 1.8 eV.", "r²SCAN+U can choose the wrong magnetic order, or give one to a crystal that really has none."], "caution": "Some of these results are doubtful; see the notes after them.", "values": {"filled_shells": {"Ba 5p": {"electrons_per_atom": 5.9, "centre_eV": -11.34, "lower_mark_eV": -11.5, "upper_mark_eV": -10.3}, "Mn 3d": {"electrons_per_atom": 5.2, "centre_eV": -2.07, "lower_mark_eV": -4.6, "upper_mark_eV": -0.4}, "Si 3p": {"electrons_per_atom": 0.9, "centre_eV": -4.87, "lower_mark_eV": -7.6, "upper_mark_eV": -2.7}, "O 2p": {"electrons_per_atom": 5.3, "centre_eV": -3.34, "lower_mark_eV": -6.2, "upper_mark_eV": -1.6}}, "shares_within_0.3_eV_of_the_valence_band_top_percent": {"Mn 3d": 53, "O 2p": 41, "Ba 5d": 2, "Si 3p": 1, "the rest": 4}, "shares_within_0.3_eV_of_the_conduction_band_bottom_percent": {"Ba 5d": 11, "O 2p": 4, "Mn 3d": 4, "Si 3p": 1, "the rest": 79}, "shares_of_the_highest_filled_state_percent": {"Mn 3d": 52, "O 2p": 43, "Ba 5d": 1, "Si 3p": 1, "the rest": 4}, "shares_of_the_lowest_empty_state_percent": {"Ba 5d": 10, "Mn 3d": 4, "O 2p": 3, "the rest": 84}}, "structure": {"cell": {"a": 8.354, "c": 5.385}, "sites": [["Ba", "4e", 0.1655, 0.6655, 0.4902], ["Mn", "2a", 0, 0, 0], ["Si", "4e", 0.3652, 0.8652, 0.047], ["O", "2c", 0, 0.5, 0.86], ["O", "4e", 0.3603, 0.8603, 0.7492], ["O", "8f", 0.0768, 0.2006, 0.8158]], "relaxed_in": "r²SCAN+U (U = 1.7 eV on Mn)", "starting_structure": "a calculated one from the Open Quantum Materials Database"}, "ground_state": {"method": "r²SCAN+U", "program": "our DFT code", "energy_above_hull_meV_per_atom": 0, "magnetic_order": "antiferromagnetic"}, "notes_on_the_results": {"notes": ["The highest energy at which Ba 5p holds most of the states is −11.10 eV, and the next band begins 2.40 eV above that.", "The rest of the states lies in shells that aren't named, such as most elements' outer s, or in no orbital, as between the atoms. At the conduction-band bottom it is so large that the named shells are a poor description. Most metals' empty p shells aren't projected on, so their neighbours' counts and shares take in part of that weight."]}, "run_times": {"this_property": ["Our DFT code, r²SCAN+U single point with density of states, 2 runs (24 atoms, 45 k-points, 539-point k-mesh for the density of states, spin-polarised): 1.7 to 1.8 min each on 16 vCPUs (AMD EPYC).", "Of these, the runs added for the analysis of the shells (methods run: r²SCAN+U) used 27 vCPU-minutes.", "Of these, the runs added for the analysis of the band edges (methods run: r²SCAN+U) used 29 vCPU-minutes.", "A calculation may also rest on runs that weren't added for it."]}}